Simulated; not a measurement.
{"formula": "Rb2Mo3O9(SeO3)", "space_group": "P6_3", "property": "elastic stiffness", "method": {"name": "r²SCAN, from the stresses under strains of about 1% with the atoms relaxed, at 0 K", "program": "dft", "known_error": "In our tests of r²SCAN on semiconductors and insulators without moments, the bulk modulus was typically 6% from the measured one (167 crystals), and the shear modulus 4%, mostly too high (57)."}, "notes": ["The constants are the independent ones, in Voigt's notation, with x along a and y in the plane of a and b.", "The first three moduli are a polycrystal's, as Hill's means of Reuss's and Voigt's bounds, and they give the sound speeds and the Debye temperature. The hydrostatic bulk modulus is a single crystal's, in the limit of zero pressure. The minimum conductivity is Cahill's estimate of what vibrations alone would carry in the same solid fully disordered, at high temperature, and isn't the crystal's.", "An elastically stable crystal can still have unstable vibrations.", "The remaining notes are on the crystal's structure and ground state.", "The gap in r²SCAN is typically 20 to 30% too narrow, by our tests."], "caution": "Some of these results are doubtful; see the notes after them.", "structure": {"cell": {"a": 7.301, "c": 12.08}, "sites": [["Rb", "2b", "1/3", "2/3", 0], ["Rb", "2b", "1/3", "2/3", 0.3837], ["Mo", "6c", 0.1341, 0.3396, 0.6662], ["Se", "2a", 0, 0, 0.4359], ["O", "6c", 0.0868, 0.5472, 0.6193], ["O", "6c", 0.1178, 0.8723, 0.4958], ["O", "6c", 0.1223, 0.252, 0.1789], ["O", "6c", 0.2015, 0.405, 0.802]], "relaxed_in": "r²SCAN", "starting_structure": "a calculated one from the Materials Project"}, "values": {"bulk_modulus_GPa": 44.9, "shear_modulus_GPa": 19.3, "young_modulus_GPa": 50.6, "poisson_ratio": 0.31, "elastically_stable": true, "elastic_constants_GPa": {"C11": 122, "C12": 54.0, "C13": 21.1, "C33": 41.6, "C44": 9.3}, "density_g_per_cm3": 4.35, "hydrostatic_bulk_modulus_GPa": 36.8, "bulk_modulus_bounds_GPa": [36.8, 53.1], "shear_modulus_bounds_GPa": [15.4, 23.1], "universal_anisotropy_index": 3.0, "bulk_over_shear_modulus": 2.33, "young_moduli_along_x_y_z_GPa": [94.5, 94.5, 36.5], "linear_compressibilities_along_x_y_z_per_TPa": [3.19, 3.19, 20.8], "longitudinal_sound_speed_km_per_s": 4.03, "transverse_sound_speed_km_per_s": 2.11, "mean_sound_speed_km_per_s": 2.36, "debye_temperature_K": 281, "minimum_lattice_thermal_conductivity_W_per_m_K": 0.74}, "ground_state": {"method": "r²SCAN", "program": "dft", "energy_above_hull_meV_per_atom": 0, "magnetic_order": "none"}, "notes_on_the_results": {"notes": ["The crystal is so anisotropic that its polycrystal's moduli are only a rough guide."]}, "run_times": {"this_property": ["r²SCAN relaxation in a fixed cell for the elastic constants, 5 runs (36 atoms, 48 k-points): from 25 s (4 steps) to 1.9 min (7 steps) on 16 vCPUs (AMD EPYC), summing to 5.2 min."]}}